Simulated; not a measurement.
{"formula": "Cs3Y2PuSe6", "space_group": "C2/m", "property": "effective masses", "method": {"name": "r²SCAN+rVV10 without spin–orbit coupling or phonons, as the bare bands' conductivity masses, averaged over each edge's carriers at 300 K", "program": "The DFT code and BoltzTraP2 26.3.1"}, "notes": ["A carrier's mass is the harmonic mean over directions.", "The distance to the next band is the least at one k-point, among the states within 0.1 eV of the edge.", "A density-of-states mass is that of one band with both spins which would hold as many carriers.", "The moments are held in their order, which a real crystal may have lost at 300 K. Another order, even of nearly the same energy, can halve or double a heavy mass.", "Values are capped at 50 mₑ. A heavier mass is only rough, and the interpolation's noise can make it far too light.", "In reality an actinide's 5f bands are much changed by spin–orbit coupling and by correlation, which are left out, so the figures for any edge that is made of them are only a rough guide.", "Coordinates of k are in the reciprocal axes of the conventional cell.", "The remaining notes are on the crystal's structure and ground state.", "A partly filled 5f shell has several states in r²SCAN, and a calculation can end in one that is up to 0.1 eV per atom above the lowest, with another gap and another ranking of the magnetic orders.", "r²SCAN puts the filled 5f levels of plutonium too high and the empty ones too low, so the real gap may be much wider than r²SCAN's.", "With spin–orbit coupling a gap in r²SCAN+rVV10 is usually too narrow, so it needn't be nearer the real one than the gap without.", "r²SCAN+rVV10 can choose the wrong magnetic order, or give one to a crystal that really has none."], "caution": "Some of these results are doubtful; see the notes after them.", "structure": {"cell": {"a": 7.355, "b": 12.8, "c": 8.66, "beta": 106.53}, "sites": [["Cs", "2a", 0, 0, 0], ["Cs", "4g", 0, 0.3341, 0], ["Y", "4h", 0, 0.1667, 0.5], ["Pu", "2d", 0, 0.5, 0.5], ["Se", "4i", 0.2239, 0, 0.6872], ["Se", "8j", 0.2313, 0.3304, 0.6874]], "relaxed_in": "r²SCAN+rVV10", "starting_structure": "a calculated one from the Alexandria database"}, "values": {"electron_mass_mₑ": 16, "electron_masses_by_direction_mₑ": {"at 7° from the normal to the bc plane": 12, "along b": 13, "at 7° from c": "over 50"}, "electron_density_of_states_mass_mₑ": 6.7, "effective_density_of_conduction_states_at_300_K_per_cm3": 4.3e+20, "conduction_bottom_at": "zone-boundary point k = (0, 1, 0.5)", "distance_to_the_next_conduction_band_of_its_spin_eV": 0.06, "distance_to_the_conduction_bottom_of_the_other_spin_eV": 0.44, "hole_mass_mₑ": 45, "hole_masses_by_direction_mₑ": {"along b": 26, "along a": 38, "normal to the ab plane": "over 50"}, "hole_density_of_states_mass_mₑ": 13, "effective_density_of_valence_states_at_300_K_per_cm3": 1.2e+21, "valence_top_at": "Γ", "distance_to_the_next_valence_band_of_its_spin_eV": 0.0, "distance_to_the_valence_top_of_the_other_spin_eV": 0.93}, "ground_state": {"method": "r²SCAN+rVV10", "program": "dft", "energy_above_hull_meV_per_atom": 2, "magnetic_order": "ferromagnetic", "kind_of_order_is_decided_in_this_method": false}, "notes_on_the_results": {"notes": ["Electrons, whose edge lies at the zone-boundary point k = (0, 1, 0.5): 11.5 mₑ at 7° from the normal to the bc plane, 12.6 along b and 55 at 7° from c, with a harmonic mean of 16.2. Their density-of-states mass, that of one band with both spins which would hold as many carriers as all their valleys do, is 6.67 mₑ. At the edge's own wavevector, the next band of its spin lies 0.13 eV higher. Among the states within 0.1 eV of the edge, that vertical distance falls to about 0.06 eV. The other spin's edge lies about 0.44 eV higher.", "The valence band comes within 0.02 eV of its top at the zone-boundary point k = (0, 1, 0.5) too.", "Holes, whose edge lies at Γ: 26.1 mₑ along b, 38.1 along a and 450 normal to the ab plane, with a harmonic mean of 44.9. Their band comes within 0.02 eV of that edge at the zone-boundary point k = (0, 1, 0.5), where the gap counts as direct. Their density-of-states mass, that of one band with both spins which would hold as many carriers as all their valleys do, is 13.2 mₑ. At the edge's own wavevector, the next band of its spin lies 0.02 eV lower. Among the states within 0.1 eV of the edge, that vertical distance falls to zero. The other spin's edge lies about 0.93 eV lower.", "HSE06 puts the conduction bottom at zone-boundary point k = (0.5, 0.5, −0.5), so the electrons' masses may differ from these.", "The gap of these bands, 0.99 eV, is well under HSE06's, 2.17, so their edges may be other states than the real ones, or have other shapes.", "A check of the slopes at some points suggests that the interpolation makes the holes about 10% too heavy.", "The remaining notes are on the crystal's structure and ground state.", "The ground state's moments on plutonium are the spins alone, without the orbital moments that spin–orbit coupling brings. The real moments on plutonium, and their order, may be quite different, or they may vanish.", "The magnetic order is undecided, since the lowest states are too close to rank with confidence."], "on_the_method": {"known_error": "We have no test on magnets or on bands as narrow as its electrons' and holes', whose masses depend strongly on the functional, and whose real carriers often hop as small polarons."}}, "run_times": {"this_property": ["r²SCAN+rVV10 single point with band energies, 5 runs (12 atoms, 96 k-points, spin-polarised): from 45 s (bands at 55 k-points) to 2.5 min (bands at 320 k-points) on 16 vCPUs, summing to 9.2 min.", "BoltzTraP2, band interpolation and Boltzmann transport (12 atoms, 8 bands, 265 irreducible k-points): 7 s on 4 vCPUs (AMD EPYC).", "Together these used 2.5 vCPU-hours."]}}